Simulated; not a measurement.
{"material": "amorphous Ti₀.₆Ta₀.₄O₁.₈₉N₀.₂₁ on GaN", "family": "amorphous insulators on GaN and silicon carbide", "design": {"channel": "GaN", "host": "Ti", "guest": "Ta", "share": 0.4, "nitrogen": 0.1}, "what": "one cell of amorphous Ti₀.₆Ta₀.₄O₁.₈₉N₀.₂₁", "formula": "Ta13Ti20N7O62", "method": "Quenched from the melt with the learned potential PET-MAD, which also gave the vibrations, and relaxed with its cell in r²SCAN (our DFT code). The gap with vibrations is from one snapshot, so its difference from the gap at rest is noisy. A gap is at Γ. It passes over one filled level for every 20 anions, and up to as many empty ones that are spread over fewer than ten atoms. The optical permittivity is from r²SCAN in VASP.", "check_against_measurements": {"summary": "Barriers for holes were compared with 18 photoemission values from three groups, mostly of simple oxides on GaN. A change of insulator within one group's values was 0.63 eV off, against 1.03 eV for predicting no change, but among the metal oxides alone it was hardly better than predicting no change. Barriers for electrons failed the same check (1.6 eV off, no better than no change), and oxynitrides, the interface's own dipole and the other properties are unchecked.", "properties": {"barrier for holes": {"bar": "missed, with an error in a change of 0.63 eV, where 0.5 was allowed and predicting no change gives 1.03", "least_change_taken_as_resolved": "0.65 eV"}}, "failed": {"barrier for electrons": "an error in a change of 1.63 eV, against a bar of 0.50 and 1.60 for predicting no change"}}, "known_limit": "Against 12 measured cases on GaN and SiC, ten of this method's conduction edges were within about 0.8 eV, as often high as low. MgO's was about 3 eV too low, and that of an oxide of Al and Ti 1.5 eV too high. So a change in the barrier for electrons between insulators was no better than predicting none.", "caveats": ["By our own rule, a cell is partly crystallised if its cations' strongest Bragg peak is over half a perfect crystal's. Glassy ones have 0.15 to 0.4 of it, and some lie between.", "The hybrid's gaps of these glasses can miss those of real films by about 2 eV either way. Silica's is 9.9 eV against a measured 8.9 (Afanas'ev and Stesmans, 2000), and MgO's barriers on GaN are 2.3 eV for holes and 0.1 for electrons, against a measured 1.2 and 2.8 (Supardan and colleagues, 2019)."], "quench_ps": 13.8, "partly_crystallised": false, "density_g_cm3": 4.725, "optical_permittivity_zz": 4.351, "gap_ev": {"r2scan": 3.172, "hse06": 4.286, "dielectric_dependent_pbe0": 4.863, "dielectric_dependent_pbe0_with_vibrations": 4.562}, "cations": {"Ta": {"anions_around": 5.615, "median_bond_angstrom": 1.964}, "Ti": {"anions_around": 5.05, "median_bond_angstrom": 1.922}}, "largest_force_left_ev_angstrom": 0.051, "structure_from_learned_potential": {"lattice_angstrom": [[11.512, 0.0, 0.0], [0.0, 11.512, 0.0], [0.0, 0.0, 11.512]], "sites_fractional": [["Ta", 0.7791, 0.9844, 0.0116], ["Ta", 0.0548, 0.2671, 0.1939], ["O", 0.0099, 0.6952, 0.0252], ["O", 0.8259, 0.7187, 0.1317], ["Ti", 0.6787, 0.2355, 0.8507], ["O", 0.3627, 0.5067, 0.2307], ["O", 0.2919, 0.6543, 0.4142], ["Ti", 0.756, 0.2184, 0.2243], ["O", 0.8224, 0.322, 0.808], ["O", 0.0011, 0.2882, 0.5621], ["Ta", 0.1035, 0.3377, 0.44], ["N", 0.1401, 0.1255, 0.146], ["O", 0.5516, 0.5204, 0.3296], ["Ti", 0.8996, 0.4807, 0.7886], ["Ti", 0.7068, 0.1296, 0.511], ["Ta", 0.855, 0.6922, 0.9681], ["O", 0.0504, 0.4968, 0.4553], ["O", 0.1395, 0.0561, 0.934], ["O", 0.4233, 0.3804, 0.6094], ["O", 0.9588, 0.5114, 0.1988], ["Ta", 0.3593, 0.7031, 0.5538], ["O", 0.303, 0.9963, 0.7899], ["O", 0.179, 0.8492, 0.0743], ["O", 0.616, 0.5802, 0.8], ["O", 0.0588, 0.8752, 0.774], ["O", 0.8008, 0.8372, 0.9126], ["O", 0.8723, 0.5056, 0.6371], ["N", 0.1446, 0.3959, 0.2725], ["Ta", 0.4146, 0.2457, 0.4973], ["O", 0.3788, 0.0863, 0.4725], ["Ti", 0.5529, 0.8976, 0.6042], ["Ti", 0.2526, 0.4498, 0.1238], ["N", 0.5077, 0.7023, 0.4685], ["Ti", 0.1324, 0.0115, 0.7701], ["Ti", 0.8385, 0.6013, 0.2566], ["O", 0.7711, 0.1628, 0.3716], ["O", 0.4911, 0.729, 0.2066], ["O", 0.4195, 0.6945, 0.8778], ["N", 0.6537, 0.6777, 0.0019], ["Ti", 0.0729, 0.7247, 0.7351], ["Ti", 0.4969, 0.3964, 0.2359], ["O", 0.1755, 0.0215, 0.6152], ["O", 0.2651, 0.543, 0.9902], ["O", 0.6703, 0.8969, 0.1068], ["Ti", 0.0738, 0.5567, 0.2925], ["O", 0.0418, 0.2122, 0.3512], ["O", 0.7781, 0.6976, 0.5352], ["O", 0.6232, 0.5032, 0.5597], ["O", 0.4253, 0.3067, 0.3458], ["O", 0.0156, 0.1231, 0.7617], ["Ti", 0.0965, 0.9869, 0.0651], ["O", 0.5017, 0.0116, 0.6987], ["Ti", 0.3181, 0.3346, 0.7429], ["Ti", 0.6474, 0.7527, 0.1555], ["O", 0.6579, 0.9768, 0.5187], ["O", 0.2566, 0.2474, 0.8651], ["Ti", 0.4784, 0.3388, 0.9668], ["O", 0.9366, 0.9752, 0.0545], ["N", 0.3611, 0.3099, 0.0878], ["Ta", 0.9344, 0.2462, 0.7031], ["O", 0.0171, 0.3843, 0.7743], ["O", 0.5194, 0.4657, 0.0699], ["O", 0.8022, 0.1684, 0.633], ["O", 0.7311, 0.5105, 0.1615], ["O", 0.8948, 0.2782, 0.167], ["O", 0.175, 0.6114, 0.1781], ["O", 0.6208, 0.3247, 0.728], ["Ta", 0.5485, 0.4644, 0.6973], ["Ti", 0.3299, 0.0333, 0.6177], ["Ti", 0.9152, 0.6047, 0.5151], ["O", 0.6084, 0.7982, 0.7097], ["O", 0.7019, 0.7071, 0.3048], ["O", 0.9505, 0.6462, 0.8153], ["O", 0.2311, 0.6892, 0.6746], ["O", 0.9625, 0.6665, 0.3509], ["N", 0.4197, 0.4296, 0.8374], ["O", 0.2459, 0.3044, 0.4971], ["O", 0.6552, 0.3446, 0.9628], ["O", 0.2232, 0.4613, 0.7339], ["O", 0.7964, 0.524, 0.3955], ["Ti", 0.1624, 0.6957, 0.0374], ["Ta", 0.3007, 0.5839, 0.8138], ["Ta", 0.2483, 0.1963, 0.0214], ["Ti", 0.6715, 0.5049, 0.0249], ["O", 0.5767, 0.2158, 0.5156], ["O", 0.7448, 0.1005, 0.1254], ["O", 0.5388, 0.9034, 0.9095], ["O", 0.8179, 0.5287, 0.936], ["N", 0.5184, 0.1857, 0.8881], ["O", 0.7493, 0.0883, 0.89], ["Ta", 0.5722, 0.7362, 0.8626], ["Ta", 0.4475, 0.0344, 0.8735], ["O", 0.3561, 0.066, 0.009], ["O", 0.1372, 0.3361, 0.0562], ["Ta", 0.6632, 0.623, 0.4512], ["O", 0.1754, 0.6857, 0.8711], ["Ti", 0.4328, 0.6337, 0.3151], ["O", 0.3492, 0.1887, 0.661], ["O", 0.013, 0.7004, 0.5926], ["O", 0.3834, 0.8673, 0.5779], ["O", 0.4196, 0.597, 0.6717], ["O", 0.6222, 0.3001, 0.2155]]}, "structure_after_r2scan": {"lattice_angstrom": [[11.885, 0.228, 0.236], [0.228, 11.249, 0.021], [0.236, 0.021, 11.574]], "sites_fractional": [["Ta", 0.7788, 0.9891, 0.0063], ["Ta", 0.0444, 0.2887, 0.1928], ["O", 0.0064, 0.6758, 0.027], ["O", 0.8239, 0.7048, 0.1307], ["Ti", 0.6745, 0.2302, 0.8429], ["O", 0.3706, 0.517, 0.2208], ["O", 0.32, 0.674, 0.4189], ["Ti", 0.7583, 0.2062, 0.2235], ["O", 0.8145, 0.3189, 0.7887], ["O", 0.0228, 0.2824, 0.5649], ["Ta", 0.1167, 0.3374, 0.4389], ["N", 0.1251, 0.139, 0.1387], ["O", 0.5426, 0.536, 0.3434], ["Ti", 0.8987, 0.4769, 0.7826], ["Ti", 0.7101, 0.1186, 0.503], ["Ta", 0.8595, 0.6843, 0.9673], ["O", 0.0554, 0.4985, 0.4539], ["O", 0.13, 0.0619, 0.9323], ["O", 0.4268, 0.3894, 0.605], ["O", 0.9612, 0.4774, 0.208], ["Ta", 0.3709, 0.7116, 0.5648], ["O", 0.298, 0.0001, 0.7933], ["O", 0.1559, 0.853, 0.075], ["O", 0.6027, 0.5607, 0.8187], ["O", 0.0664, 0.876, 0.763], ["O", 0.8169, 0.8378, 0.9186], ["O", 0.8788, 0.5054, 0.6299], ["N", 0.1602, 0.3988, 0.2727], ["Ta", 0.4245, 0.2486, 0.496], ["O", 0.392, 0.0869, 0.4785], ["Ti", 0.5587, 0.8806, 0.6076], ["Ti", 0.2542, 0.4459, 0.1258], ["N", 0.5313, 0.7333, 0.5087], ["Ti", 0.1342, 0.0165, 0.7693], ["Ti", 0.8301, 0.5785, 0.2564], ["O", 0.7723, 0.1243, 0.3585], ["O", 0.501, 0.7381, 0.203], ["O", 0.4107, 0.6955, 0.889], ["N", 0.6551, 0.6789, 0.0008], ["Ti", 0.0778, 0.7217, 0.7318], ["Ti", 0.5158, 0.4055, 0.2474], ["O", 0.1842, 0.0455, 0.6203], ["O", 0.2616, 0.5516, 0.9941], ["O", 0.679, 0.8996, 0.1073], ["Ti", 0.0683, 0.5518, 0.289], ["O", 0.0378, 0.2291, 0.3476], ["O", 0.784, 0.7022, 0.5288], ["O", 0.6284, 0.5118, 0.5706], ["O", 0.4338, 0.3117, 0.3428], ["O", 0.0017, 0.1138, 0.7621], ["Ti", 0.0803, 0.9989, 0.0651], ["O", 0.497, 0.0053, 0.7069], ["Ti", 0.3161, 0.338, 0.7461], ["Ti", 0.6544, 0.7529, 0.1549], ["O", 0.661, 0.968, 0.5311], ["O", 0.2369, 0.2483, 0.8532], ["Ti", 0.4764, 0.3338, 0.9676], ["O", 0.9263, 0.9932, 0.0569], ["N", 0.3481, 0.3107, 0.0712], ["Ta", 0.93, 0.2377, 0.6904], ["O", 0.0104, 0.3742, 0.7725], ["O", 0.527, 0.4501, 0.0807], ["O", 0.8132, 0.1654, 0.6067], ["O", 0.7288, 0.5039, 0.1528], ["O", 0.8916, 0.263, 0.1668], ["O", 0.167, 0.6189, 0.1843], ["O", 0.6129, 0.3099, 0.719], ["Ta", 0.5443, 0.459, 0.6976], ["Ti", 0.3359, 0.0397, 0.6254], ["Ti", 0.9223, 0.6101, 0.5146], ["O", 0.6143, 0.7921, 0.727], ["O", 0.7019, 0.7016, 0.305], ["O", 0.9545, 0.642, 0.8139], ["O", 0.235, 0.6952, 0.6731], ["O", 0.9479, 0.6559, 0.3439], ["N", 0.4131, 0.4246, 0.8397], ["O", 0.2568, 0.3018, 0.491], ["O", 0.6527, 0.3421, 0.9516], ["O", 0.2246, 0.4712, 0.7388], ["O", 0.7861, 0.5118, 0.3925], ["Ti", 0.1518, 0.6958, 0.0382], ["Ta", 0.3001, 0.5895, 0.8216], ["Ta", 0.2331, 0.2003, 0.0108], ["Ti", 0.669, 0.5019, 0.0171], ["O", 0.5836, 0.2143, 0.5034], ["O", 0.7226, 0.1169, 0.1055], ["O", 0.5261, 0.898, 0.9202], ["O", 0.8169, 0.5222, 0.9308], ["N", 0.5178, 0.1808, 0.8946], ["O", 0.7492, 0.0817, 0.8749], ["Ta", 0.5621, 0.7275, 0.8701], ["Ta", 0.4425, 0.0317, 0.8711], ["O", 0.3422, 0.0716, 0.0041], ["O", 0.1339, 0.3542, 0.0572], ["Ta", 0.6666, 0.6334, 0.4584], ["O", 0.1693, 0.6914, 0.8713], ["Ti", 0.4265, 0.6387, 0.2974], ["O", 0.3663, 0.1957, 0.6646], ["O", 0.0156, 0.7, 0.5908], ["O", 0.3808, 0.8731, 0.5966], ["O", 0.4236, 0.6028, 0.6847], ["O", 0.6411, 0.3106, 0.2453]]}, "run_times": ["r²SCAN and HSE06 on the channel's crystal in our DFT code (4 atoms): 11 s on 16 vCPUs (Intel Xeon).", "melt, quench and vibrations of the glass with PET-MAD, 6 runs (102 atoms): 1,533 to 1,703 s each on 4 vCPUs (AMD EPYC).", "r²SCAN relaxation of the glass in our DFT code, 6 runs (102 atoms): 271 to 496 s each on 16 vCPUs (AMD EPYC, Intel Xeon).", "levels of the glass in our DFT code, once with HSE06 and twice with dielectric-dependent PBE0, 6 runs (102 atoms): 257 to 975 s each on 16 vCPUs (AMD EPYC, Intel Xeon).", "melt and quench of the insulator on the channel with PET-MAD, 10 runs (285 atoms): 601 to 1,487 s each on 16 vCPUs (AMD EPYC, Intel Xeon).", "r²SCAN relaxation of the stack in our DFT code, 10 runs (375 atoms): 484 to 1,054 s each on 16 vCPUs (AMD EPYC, Intel Xeon)."]}